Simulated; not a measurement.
{"formula": "P", "space_group": "Pmna", "property": "relaxed structure and formation energy", "method": {"name": "r²SCAN+rVV10", "program": "dft", "known_error": "On layered crystals in our tests, it missed measured formation enthalpies by 0.08 eV per atom and volumes by 1.9% on average. Its competing phases and elements may have used any of our builds. Put on one zero, their energies agreed within 0.13 meV per atom in nine of ten, but about one magnetic run in fifty ended in another state."}, "notes": ["A learned potential took the relaxation's first steps, and DFT finished it. No distortion of lower symmetry was looked for, except any that an order of spins or orbitals brings, so the crystal may be unstable against one.", "The hull is built from a list of measured and predicted phases of these elements, in the same method. Most of those were relaxed by a learned potential and then loosely by DFT, which in a few left the potential's cell as it was."], "caution": "Some of these results are doubtful; see the notes after them.", "values": {"formation_energy_eV_per_atom": 0.024, "energy_above_hull_meV_per_atom": 29, "cohesive_energy_eV_per_atom": 3.52, "band_gap_eV": 0.0, "states_at_fermi_level_per_eV_per_atom": 0.009, "unenhanced_sommerfeld_coefficient_mJ_per_K2_per_mol_of_atoms": 0.02, "density_g_per_cm3": 2.46, "volume_Å3_per_atom": 20.89, "magnetic_order": "none", "dimensions_of_bonding": 2, "is_polar": false, "nearest_neighbours_Å": {"P–P": 2.21}, "neighbours": {"P": "3 P (2 at 2.21 and 1 at 2.26 Å)"}}, "measured": ["Measured on P (black phosphorus, Cmce): band gap 0.3 eV (direct).", "Measured on P (black phosphorus, Cmce): band gap 0.31 eV (300 K).", "Measured on P (black phosphorus, Cmce): band gap 0.3 eV (bulk).", "Measured on P (phase not stated): cohesive energy 3.43 eV per atom (0 K).", "Measured on P (white, I-43m): cohesive energy 314.64 kJ/mol (298 K).", "Measured on P (phase not stated): cohesive energy 314.6 kJ/mol (enthalpy of atomisation).", "Measured on P (white, I-43m): density 1.823 g/cm³ (298 K).", "Measured on P (cubic P4, I-43m): density 1820 kg/m³ (298 K).", "Measured on P (molecular P4): density 1.82 g/cm³.", "Measured on P (red, triclinic): formation enthalpy -17.6 kJ/mol (298 K).", "Measured on P (phase not stated): formation enthalpy -4.2 kcal/mol, or -0.182 eV/atom (relative to solid P4).", "Measured on P (phase not stated): formation enthalpy -4.2 kcal/mol (relative to solid P4).", "Measured on P (Cmce): volume 19.03 Å³/atom (293 K, diffraction)."], "structure": {"cell": {"a": 3.294, "b": 5.676, "c": 4.47}, "sites": [["P", "4h", 0, 0.1871, 0.0852]], "relaxed_in": "r²SCAN+rVV10", "before_relaxation": {"source": "a calculated one from the Alexandria database", "space_group": "Pmna", "cell": {"a": 3.302, "b": 6.101, "c": 4.585}, "sites": [["P", "4h", 0, 0.1731, 0.0877]]}}, "notes_on_the_results": {"notes": ["The states at the Fermi level are averaged over about 0.1 eV. The mesh of k-points doesn't resolve so few, so they and the Sommerfeld coefficient are only rough.", "In a separate calculation of its elastic constants at 0 K, a strain lowered the structure's energy, so it came out mechanically unstable. These values are for it undistorted.", "The strongest bonds, judged by their lengths, form layers, and the shortest contact between those is P–P at 3.63 Å.", "The formation energy is relative to black P (measured enthalpies usually start from red P or else from white P, which lies higher).", "The crystal lies 29 meV per atom above another structure of this formula, in space group P2/c. That structure has a formation energy of −0.005 eV per atom and 22.1 Å³ per atom, and is listed with 84 atoms in its primitive cell. On its own mesh of k-points, that structure's gap is 1.6 eV in r²SCAN+rVV10. The Materials Project or the COD lists a sample in that space group.", "No moments survive from a start with parallel spins.", "It has no gap, as the valence and conduction bands overlap, by at least 0.05 eV.", "Its bands, in r²SCAN+rVV10, touch or overlap only slightly, and that functional can close a real gap."]}, "run_times": {"relaxation_and_ground_state": ["The learned potential PET-MAD, first guess at the structure, which DFT may not use (4 atoms): 17 s on 4 vCPUs (Intel Xeon).", "r²SCAN+rVV10 single point (4 atoms, 96 k-points, spin-polarised): 7 s on 4 vCPUs (AMD EPYC).", "r²SCAN+rVV10 relaxation, 3 runs (4 atoms): from 9 s (210 k-points, 6 steps) to 16 s (450 k-points, 6 steps) on 4 vCPUs (AMD EPYC), summing to 36 s.", "r²SCAN+rVV10 single point with band energies, 3 runs (4 atoms, 280 k-points): from 6 s (bands at 21 k-points) to 9 s (bands at 252 k-points) on 4 vCPUs (AMD EPYC), summing to 22 s.", "r²SCAN+rVV10 single point with band energies (4 atoms, 280 k-points, bands at 1,395 k-points): 9 s on 16 vCPUs (AMD EPYC).", "Together these used 7.9 vCPU-minutes."]}}